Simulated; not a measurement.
{"formula": "Ti5Mo", "space_group": "P4/mmm", "property": "electric field gradients and quadrupole couplings", "method": {"name": "r²SCAN", "program": "dft", "known_error": "In our tests on 74 crystals, none a known magnet or with a U, 83 quadrupole couplings lay typically 10% from the measured ones, but small ones can be far off, and in four salts with nearly degenerate d orbitals Fe's Mössbauer splittings were mostly 1.6 to 3 times too large."}, "notes": ["The gradients are for atoms at rest. Vzz is the tensor's principal value of largest size. A coupling is the size of eQVzz/h, for the isotope's tabulated quadrupole moment Q (Stone, IAEA, INDC(NDS)-0833, 2021). A site's number counts its element's sites in the structure's order.", "The gradients are those of the magnetic state, whose order, uneven filling of the orbitals or slight distortion can give a site a gradient or an asymmetry that the structure's symmetry forbids. Where it makes a site's atoms differ, the largest is given. An NQR line leaves out the hyperfine field of that order, which would split it.", "The remaining notes are on the crystal's structure and ground state.", "r²SCAN can give a metal moments that are too large, or that the real one lacks, and can choose the wrong order."], "caution": "Some of these results are doubtful; see the notes after them.", "structure": {"cell": {"a": 3.161, "c": 10.239}, "sites": [["Ti", "1a", 0, 0, 0], ["Ti", "2g", 0, 0, 0.3546], ["Ti", "2h", 0.5, 0.5, 0.1743], ["Mo", "1d", 0.5, 0.5, 0.5]], "relaxed_in": "r²SCAN", "starting_structure": "a calculated one from the Alexandria database"}, "values": {"sites": {"Ti1": {"Vzz_1e21_V_per_m2": -0.17, "asymmetry": 0.0, "Vzz_axis": "along c", "isotope": "49Ti", "quadrupole_coupling_size_MHz": 1.0, "highest_NQR_line_MHz": 0.214}, "Ti2": {"Vzz_1e21_V_per_m2": 0.3, "asymmetry": 0.0, "Vzz_axis": "along c (towards a neighbouring Ti)", "isotope": "49Ti", "quadrupole_coupling_size_MHz": 1.78, "highest_NQR_line_MHz": 0.382}, "Ti3": {"Vzz_1e21_V_per_m2": -0.62, "asymmetry": 0.0, "Vzz_axis": "along c", "isotope": "49Ti", "quadrupole_coupling_size_MHz": 3.68, "highest_NQR_line_MHz": 0.788}, "Mo": {"Vzz_1e21_V_per_m2": 3.93, "asymmetry": 0.0, "isotope": "95Mo", "quadrupole_coupling_size_MHz": 2.09, "highest_NQR_line_MHz": 0.628}}}, "ground_state": {"method": "r²SCAN", "program": "dft", "energy_above_hull_meV_per_atom": 80, "magnetic_order": "antiferromagnetic"}, "notes_on_the_results": {"notes": ["At Ti1, a coarser mesh of k-points changes the gradient by 18%.", "At Ti2, a coarser mesh of k-points changes the gradient by 9%.", "At Ti3, a coarser mesh of k-points changes the gradient by 5%.", "At Mo, a coarser mesh of k-points may change the gradient by up to a quarter, or by 0.04 × 10²¹ V/m² where it is small.", "The remaining notes are on the crystal's structure and ground state.", "Another structure of this formula, one from Alexandria in space group P-1, lies 47 meV per atom below the crystal."]}, "run_times": {"this_property": ["r²SCAN single point with electric field gradients, 2 runs (12 atoms, spin-polarised): 25 s (432 k-points) and 70 s (968 k-points) on 16 vCPUs (Intel Xeon)."]}}